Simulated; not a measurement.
{"film": "amorphous Ga–Zn oxide (Ga:Zn = 1:5)", "defect": "one H in an oxygen vacancy", "method": "Plane-wave PAW DFT in VASP 6.6.1, with the potentials In_d, Ga_d_GW, Zn, O and H, at 450 eV, in a periodic amorphous cell of about 72 metal atoms, made self-consistent at the one k-point (¼, ¼, ¼). Each run begins with a rough one in PBEsol, which in a charged cell gives a BRMIX warning, as it starts from neutral atoms. Every run is a single point at a structure that r²SCAN relaxed in our DFT code, in a cell that a learned potential had quenched. A defect's structure is a minimum from a search about one site. It needn't be the lowest there, nor its charge the stable one. The cell has one defect for about 100 O, and a uniform background cancels any charge. Its O are matched to the perfect film's by the least movement, which also names any vacant site, and a distance from the defect is from the nearest of that site and its H. r²SCAN and LAK are meta-GGAs, and HSE06 is a screened hybrid. A quadrupole coupling, as NMR sees it, is C_Q = eQV_zz/h, where V_zz is the largest principal value in size of the electric field gradient at the nucleus, with the atoms at rest and no spin. η is that tensor's asymmetry, from 0 to 1, and near 1 the sign of C_Q means little. Q is 2.85783 for ²H, −25.58 for ¹⁷O, 772 for ¹¹⁵In, 107 for ⁷¹Ga and 122 for ⁶⁷Zn, in mb (Pyykkö, Mol. Phys. 116, 1328, 2018), the last good to 8%. The cores are frozen, so their polarisation is left out. The atoms described are any H, any hydroxyl's O, the nearest metal to any H on metal and, where electrons are trapped, the nearby metal or pair of metals whose spheres gain most s electrons in r²SCAN. Beside an H, those must also match the metals that hold the electrons in our DFT code. If that leaves no O or no metal, the most changed one is added, which is that within 4 Å whose 1s level the defect moves most, up or down. In, Ga and Zn count as bonded to O within 2.65, 2.35 and 2.5 Å, and to H within 2.45, 2.2 and 2.25, and H to O within 1.3.", "film's_making": "The film is modelled by 7 cubic, periodic and stoichiometric cells of 150 atoms, with no surface and no hydrogen of their own. A learned potential cooled each from a melt, at 30 K/ps from 1,900 to 700 K, at no pressure. Most compositions were cooled more slowly, but those like this one then tend to crystallise. 1 more of this film's cells was dropped for beginning to crystallise. r²SCAN relaxed the cells to zero pressure, though a cube keeps a shear stress of about 1 GPa, and aged them: it put a vacancy (neutral, and +2) or a proton at each O, or a hydride beside each metal atom, relaxed, undid that and relaxed again, and kept any form that was over 0.04 eV lower with no O–O or metal–metal bond. A wider search can still find lower ones. A sputtered or ALD film isn't made so, and its structure may differ.", "known_errors": "Against PySCF's r²SCAN with all electrons in 11 small molecules, the gradients at In, Ga and Zn were on average 10 to 12% too small with the usual potentials, and 2 to 4% with semicore ones, which free the next s and p shells. With either they were about 4% too small at O, and 3% too large at H. In four cells of amorphous InGaZnO₄, semicore potentials raised In's by 10%, Ga's by 9% and Zn's by 4%. No value here is corrected for that. In five defects' cells with the usual potentials, a cutoff of 600 eV or four k-points moved an element's in r²SCAN by under 1% on average. No larger cell was tried, and no second code has repeated a film.", "lab_check": "Against seven measured couplings of Zn, Ga and O in crystalline oxides and hydroxides, r²SCAN's median miss was 20%, which misses our bar of 15%, LAK's 20% and HSE06's 18%. r²SCAN's were 20 to 26% too small at three Ga, 43% at the one Zn, and up to 17% too large at three O. With semicore potentials, which we tried afterwards, its median miss was 18%. We found none at In or H, or in a film.", "series": "Quadrupole couplings: single H atoms in oxygen vacancies in amorphous Ga–Zn oxide (Ga:Zn = 1:5)", "cell": {"name": "cell 3, site 84", "atoms_with_no_defect": "Ga12 Zn60 O78", "side_Å": 12.41, "film's_density_g/cm³": 5.27}, "charge": "+1", "hydrogen_is": "H on metal", "metals_about_the_vacant_site_in_the_perfect_film": "Ga2Zn", "atoms_within_4_Å_of_the_defect_or_described_below,_by_their_numbers_in_this_cell,_xyz_in_Å": "the vacant site: -0.12 -0.02 0.07; H 149: 0.00 0.00 0.00; Ga 4: 0.27 -0.54 -1.51; Zn 31: 1.32 1.08 0.81; O 132: 0.73 1.00 -2.45; O 106: 0.54 0.73 2.63; O 108: 1.56 -1.86 -1.42; O 94: -1.21 -1.63 2.12; Ga 9: -2.54 -0.57 1.48; O 90: 2.86 -0.12 0.48; O 112: -1.25 -0.97 -2.46; O 114: -3.05 -0.22 -0.26; Zn 59: 2.16 -2.01 0.49; O 91: -2.41 1.27 1.82; O 86: 1.21 2.92 0.21; Zn 54: 0.53 2.87 -1.62; Ga 3: 0.36 -1.15 3.23; Ga 5: -2.97 -0.49 -2.08; Zn 24: -3.32 1.65 0.06; O 142: 2.03 -1.61 2.59; Zn 20: -1.12 1.48 3.32; Zn 42: -1.14 1.35 -3.52", "nuclei": [{"nucleus": "²H of atom 149", "is": "an H on metal", "neighbours_(and_how_many_O_each_metal_has)": "Ga at 1.62 Å (3 O), Zn at 1.89 Å (3 O); nearest O at 2.74 and 2.78 Å", "C_Q_MHz": {"r²SCAN": 0.062, "LAK": 0.064, "HSE06": 0.063}, "η": {"r²SCAN": 0.33, "LAK": 0.31, "HSE06": 0.34}}, {"nucleus": "¹⁷O of atom 91", "is": "the most changed O within 4 Å", "neighbours_(and_how_many_O_each_metal_has)": "Ga at 1.87 Å (4 O), Zn at 1.99 Å (4 O), Zn at 2.01 Å (3 O), Zn at 2.05 Å (5 O)", "from_the_defect_Å": 3.15, "in_the_perfect_film": "Ga at 1.84 Å (4 O), Zn at 1.94 Å (4 O), Zn at 2.08 Å (5 O), Zn at 2.32 Å (5 O)", "moved_from_there_Å": 0.11, "in_the_perfect_film_in_r²SCAN": {"C_Q_MHz": 4.27, "η": 0.44}, "C_Q_MHz": {"r²SCAN": 1.68, "LAK": 1.48, "HSE06": 1.77}, "η": {"r²SCAN": 0.11, "LAK": 0.08, "HSE06": 0.08}}, {"nucleus": "⁷¹Ga of atom 4", "is": "the nearest metal to an H on metal", "neighbours": "O at 1.84, 1.85 and 1.86 Å; H at 1.62 Å; nearest metal Zn at 3.01 Å", "from_the_defect_Å": 1.62, "in_the_perfect_film": "O at 1.82, 1.84, 1.84 and 1.85 Å; nearest metal Zn at 3.05 Å", "moved_from_there_Å": 0.14, "in_the_perfect_film_in_r²SCAN": {"C_Q_MHz": -7.5, "η": 0.56}, "C_Q_MHz": {"r²SCAN": 7.8, "LAK": 7.8, "HSE06": 8.2}, "η": {"r²SCAN": 0.76, "LAK": 0.73, "HSE06": 0.79}}], "other_atoms_within_4_Å": {"columns": "the atom (and its neighbours), its distance from the defect in Å, C_Q in MHz in the perfect film in r²SCAN, the same here in r²SCAN, LAK and HSE06, and η here in r²SCAN", "rows": ["Zn 31 (3 O and 1 H, was 4 O) 1.89 -14.3 26.7 27.1 27.0 0.49", "O 132 (GaZn3) 2.74 2.67 2.53 2.37 2.66 0.12", "O 106 (GaZn3) 2.75 -2.32 2.13 -2.02 2.21 0.99", "O 108 (GaZn3) 2.82 -3.14 -3.33 -3.19 -3.49 0.22", "O 94 (Ga3) 2.82 6.20 5.65 5.32 5.82 0.64", "Ga 9 (4 O) 2.86 13.6 -18.3 -18.3 -19.1 0.02", "O 90 (Zn4) 2.90 2.12 2.56 2.52 2.57 0.47", "O 112 (Ga2Zn, was Ga2Zn2) 2.92 4.00 4.24 -3.92 4.43 0.96", "O 114 (Ga2Zn) 2.95 4.26 4.95 4.66 5.11 0.73", "Zn 59 (4 O) 2.99 44.3 47.0 47.9 47.4 0.38", "O 86 (Zn4) 3.16 2.05 2.34 2.11 2.45 0.25", "Zn 54 (4 O) 3.34 -19.3 -19.4 -19.5 -20.6 0.86", "Ga 3 (5 O, was 4 O) 3.39 -19.7 -23.1 -23.2 -24.0 0.46", "Ga 5 (4 O) 3.60 11.7 -10.5 -10.5 -11.1 0.73", "Zn 24 (3 O, was 5 O) 3.60 -32.5 -46.2 -45.8 -48.9 0.95", "O 142 (GaZn3) 3.66 -2.39 -2.81 -2.66 -2.96 0.64", "Zn 20 (4 O) 3.72 28.3 27.5 28.1 27.8 0.38", "Zn 42 (4 O, was 5 O) 3.94 22.8 -23.2 -23.6 -24.0 0.81"]}, "run_times": ["r²SCAN ground state, with core levels and field gradients, in VASP, 2 runs (150 atoms): 329 to 617 s each on 16 vCPUs (AMD EPYC).", "LAK ground state, with core levels and field gradients, in VASP (150 atoms): 596 s on 16 vCPUs (AMD EPYC).", "HSE06 ground state, with core levels and field gradients, in VASP (150 atoms): 2,201 s on 16 vCPUs (AMD EPYC)."]}